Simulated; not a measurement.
{"formula": "CsCaH3", "space_group": "Pm-3m", "property": "band gap under pressure", "method": {"name": "r²SCAN, from cells of slightly less and more volume with the shape and atoms relaxed, at 0 K", "program": "dft", "known_error": "In our tests of r²SCAN on nine mostly stiff crystals without moments, the gap's dE/d ln V was on average 1.0 eV from the measured one and its dE/dP 7 meV per GPa, though a soft crystal's error per GPa can be many times that."}, "notes": ["The remaining notes are on the crystal's structure and ground state.", "The gap in r²SCAN is typically 20 to 30% too narrow, by our tests."], "caution": "The crystal's structure or ground state is in some doubt; see the notes after the results.", "values": {"gap_slope_with_pressure_meV_per_GPa": -40.7, "gap_slope_with_log_volume_eV": 1.01, "least_direct_gap_slope_with_log_volume_eV": 1.01, "hydrostatic_bulk_modulus_GPa": 24.8}, "structure": {"cell": {"a": 4.603}, "sites": [["Cs", "1a", 0, 0, 0], ["Ca", "1b", 0.5, 0.5, 0.5], ["H", "3c", 0, 0.5, 0.5]], "relaxed_in": "r²SCAN", "starting_structure": "a calculated one from the Materials Project"}, "ground_state": {"method": "r²SCAN", "program": "dft", "energy_above_hull_meV_per_atom": 6, "band_gap_eV": 3.64, "magnetic_order": "none"}, "notes_on_the_results": {"notes": ["With 2% less and more volume (steps of 0.02 in ln V), and the shape and atoms relaxed, the pressure changes by +0.51 and −0.48 GPa, which is a bulk modulus of 24.8 GPa.", "The r²SCAN gap changes by −21 meV when squeezed and by +19 meV when stretched, so dE/d ln V is 1.01 eV and dE/dP is −40.7 meV per GPa.", "The gap stays direct, so the least direct gap has nearly the same slope.", "The remaining notes are on the crystal's structure and ground state.", "Learned potentials relaxed some other structures of this formula and put them higher, and DFT didn't calculate them, so one may still be lower."]}, "run_times": {"this_property": ["r²SCAN relaxation in a fixed cell, 3 runs (5 atoms, 500 k-points, 1 step): 5 to 8 s each on 4 vCPUs (AMD EPYC), summing to 18 s.", "r²SCAN single point with band energies, 3 runs (5 atoms, 5×5×5 k-mesh, bands at 19 k-points): 5 s each on 4 vCPUs (AMD EPYC), summing to 15 s.", "Together these used 2.2 vCPU-minutes."]}}